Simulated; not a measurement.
{"formula": "HfNbB2", "space_group": "Amm2", "property": "Bader charges", "method": {"name": "r²SCAN, with Bader's analysis of the density", "program": "our DFT code", "known_error": "In our tests on over 100 crystals, our DFT code's and VASP's mean charges of an element differed by 0.01 e in the median, and by about 0.3 e at most, in perchlorates, where our DFT code's match a calculation with all the electrons."}, "notes": ["Sites are numbered by element in the order of the structure's list, and are given only where an element's atoms differ by 0.05 e or more.", "A Bader charge is not an oxidation state: in a salt it's usually smaller, and in an alloy it also counts how the atoms share the space.", "Our own script averages the atoms' charges, and gives any maximum of the density on a bond between two like atoms of a non-metal or metalloid to those atoms.", "Electrons between the atoms, as in an electride, count as an atom's unless the density has a maximum there.", "The values leave out spin–orbit coupling."], "structure": {"cell": {"a": 3.172, "b": 3.387, "c": 9.029}, "sites": [["Hf", "2a", 0, 0, 0], ["Nb", "2b", 0.5, 0, 0.2883], ["B", "2a", 0, 0, 0.7062], ["B", "2b", 0.5, 0, 0.5964]], "relaxed_in": "r²SCAN", "starting_structure": "a calculated one from the Materials Project"}, "values": {"mean_charges_e": {"Hf": 1.49, "Nb": 0.88, "B": -1.18}, "charges_of_unlike_sites_e": {"B1": -1.14, "B2": -1.23}, "mean_basin_volumes_Å3": {"Hf": 12.7, "Nb": 14.4, "B": 10.7}}, "ground_state": {"method": "r²SCAN", "program": "our DFT code", "energy_above_hull_meV_per_atom": 8, "magnetic_order": "none"}, "run_times": {"this_property": ["Our DFT code, r²SCAN single point with Bader charges (4 atoms, 4,500 k-points): 37 s on 4 vCPUs (AMD EPYC)."]}}